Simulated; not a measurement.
{"formula": "RaLaEuZnO5", "space_group": "Fmmm", "property": "refractive index and optical absorption", "method": {"name": "r²SCAN by independent particles, moved to HSE06's gap, without excitons, local fields, phonons or spin–orbit coupling", "program": "dft", "known_error": "Our tests don't cover a spectrum that fails its checks."}, "notes": ["The remaining notes are on the crystal's structure and ground state.", "Nearly all the compounds of Ra from which the hull is built are copies of like elements' compounds, so a missing competing phase is likelier than usual.", "r²SCAN puts Eu's filled 4f levels too high, which narrows the gap of a compound of divalent Eu or closes it, and its volume can be 5% too small. It also binds trivalent Eu too weakly, by about 0.6 eV for each Eu atom beyond its usual error, in our test against measurement.", "Beside the open 4f shell of trivalent Ce, Eu or Yb, the gap in r²SCAN usually opens at the 4f levels, and was 4 to 8 times too narrow in our tests on five oxides.", "r²SCAN can choose the wrong magnetic order, or give one to a crystal that really has none."], "caution": "Some of these results are doubtful; see the notes after them.", "values": {"refractive_index_at_589_nm": null, "onset_of_direct_absorption_at_1_per_μm_eV": null}, "structure": {"cell": {"a": 9.596, "b": 9.753, "c": 11.641}, "sites": [["Ra", "8f", 0.25, 0.25, 0.25], ["La", "8h", 0, 0.1757, 0], ["Eu", "8g", 0.3247, 0, 0], ["Zn", "8i", 0, 0, 0.2493], ["O", "8e", 0.25, 0.25, 0], ["O", "16m", 0, 0.1395, 0.3693], ["O", "16n", 0.1466, 0, 0.1304]], "relaxed_in": "r²SCAN", "starting_structure": "a guess, made by putting other elements into another crystal's structure, with its cell estimated from like compounds, by learned potentials and a fit to DFT's volumes"}, "ground_state": {"method": "r²SCAN", "program": "dft", "energy_above_hull_meV_per_atom": 23, "magnetic_order": "ferromagnetic", "kind_of_order_is_decided_in_this_method": false}, "notes_on_the_results": {"notes": ["The unshifted direct gap is under 0.15 eV. The dipoles grow as one over that gap, and a shift doesn't shrink them, so the absorption near the edge can be far too high. So none of the figures in these notes is given as a value.", "Optical spectrum by independent particles, in the DFT code with r²SCAN, without excitons, local fields, phonons or spin–orbit coupling. Every transition is moved up by 2.19 eV, which makes the least direct gap 2.33 eV, as in HSE06. That is also its band gap, to within 0.02 eV.", "The transition across r²SCAN's least direct gap, at Γ, is weak: its Kane energy 2|p|²/m is 0.01 eV, as a mean over polarisations (0.00 along a, 0.04 along b and 0.00 along c). No transition at that point up to 3.0 eV higher has a mean Kane energy of 1 eV.", "Averaged over polarisations, absorption reaches 1 per μm (10⁴ cm⁻¹) at 2.33 eV, which is 0.02 eV above the band gap of 2.31 eV, and 10 per μm at 2.52 eV. At 589 nm (2.10 eV) there is none.", "Some polarisation reaches 1 per μm at 2.33 eV, and at 2.51 eV all of them do, a spread of 0.18 eV. By axis, it is first reached at 2.35 eV along a, 2.33 eV along b and 2.49 eV along c.", "Up to 9 eV, the mean ε₂, smoothed by 0.1 eV, has peaks of 3.4 at 2.8 eV and 0.97 at 3.9 eV.", "With the ions held, the mean permittivity is 4.47 in the static limit, for a long-wave index of 2.11 and a birefringence of 0.101. At 589 nm the mean refractive index is 2.32 (2.36 along a, 2.43 along b and 2.17 along c), with a birefringence of 0.258. The mean index rises by 0.3228 from 656 to 486 nm, for an Abbe number of 4.1, which doesn't count, since the crystal absorbs at or near those wavelengths.", "Sunlight (AM1.5G) offers 8.8 mA/cm² above the band gap of 2.31 eV, of which a film 500 nm thick on a mirror, with no reflection at its front, absorbs 8.4. With only the radiative loss of a perfect absorber with that gap, the film's efficiency would be 15.6%.", "The shift exceeds the gap that it corrects, so the strength of the absorption near the edge is uncertain. In a magnet one shift for all transitions is crude, and those within an ion's own shell, which colour many such crystals, are missing. Its magnetic order, with its orbitals, has less symmetry than the given structure, and so adds to any difference between polarisations. Domains, or warmth, would average that part out. r²SCAN misplaces the f levels of La and Eu, so the transitions from or to them are unreliable.", "The order of its spins splits polarisations that the given structure makes alike, so the spread of the onsets is unsure, and the birefringence may owe something to that order.", "The remaining notes are on the crystal's structure and ground state.", "Its Eu has a moment of about 6 μB, which marks it as trivalent, or nearly so. The real trivalent ion has no moment in its ground state, since its orbital moment, which is left out here, cancels its spin. r²SCAN also puts its one empty majority-spin 4f level at or just above the Fermi level, which closes any real gap or makes it far too narrow.", "A distortion to a lower symmetry shifts atoms by up to 0.04 Å, which is averaged out in the structure that is given."]}, "run_times": {"this_property": ["HSE06 single point with band energies (18 atoms, 3×3×3 k-mesh, bands at 7 k-points, spin-polarised): 35 s on 32 vCPUs (AMD EPYC).", "r²SCAN single point with independent-particle optics, 2 runs (18 atoms, 175 k-points, spin-polarised): 8.1 min (1 k-point for the optics, 80 empty bands) and 24 min (116 empty bands, k·p interpolation between the k-points) on 16 vCPUs (Intel Xeon).", "Together these used 8.8 vCPU-hours."]}}